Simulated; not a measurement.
{"material": "amorphous TiO₂", "defect": "interstitial Al", "method": "These results are calculated by density functional theory, in the hybrid HSE06 unless a key names another functional. The film is modelled by 6 periodic cells, with no surface, which were chosen from 8 for a low energy and a wide gap. First the learned potential PET-MAD-S 1.6 quenched them from the melt at about 50 K/ps, with springs to keep hot anions from pairing. r²SCAN then aged each by keeping whichever of over 100 local disturbances lowered it, and r²SCAN+rVV10 relaxed it to zero stress. Plain r²SCAN then relaxed its atoms once more. Each site is a random hollow of a cell. The film only relaxes about the defect, and isn't melted or annealed with it, so an impurity that was there during growth may be bonded otherwise. The search can move the defect by a bond or more, and to another place at each charge. Our plane-wave PAW DFT code relaxed each charge at fixed volume and spin, first in r²SCAN (500 eV) from distorted starts and from the neighbouring charges' structures, and then in HSE06 (450 eV) from the best of those, at Γ. Spin–orbit coupling and zero-point motion are left out. Charged cells have Kumagai and Oba's correction, and vertical levels that of Gake et al., both in our own code, with the film's dielectric constants from perturbation theory in r²SCAN, at Γ in one to three of its cells.", "known_error": "In our tests, mostly on vacancies, H and main-group guests in oxides and nitrides, a site's thermodynamic level in HSE06 moved by 0.05 eV in VASP at the same structures (root mean square), by 0.2 in a cell four times as large, and by 0.2 with 60% more starts, which moved a mean of six sites by 0.1. Most hardly moved, and a few by 1 eV or more. Those starts moved HSE06's vertical levels by 0.4 eV, and formation energies in both HSE06 and r²SCAN by 0.2, apart from two sites in Si₃N₄. Where we compared them, HSE06's gaps of such cells lay from about 1.5 eV under measured ones (SiO₂ and AlN) to about 1 over (Nb₂O₅), so whether a level near an edge is in a real film's gap isn't settled.", "check_against_measurements": "In HSE06, eleven vertical levels in amorphous oxides were 0.9 eV from measured absorption, photoemission and detrapping energies (root mean square), which misses our bar of 0.6, though an absorption also has the attraction that these leave out. The error in a change was 1.2 eV, against 2.1 for predicting none. HSE06's thermodynamic levels in two silicate glasses failed against redox potentials in melts: under 80% of pairs were in order, and changes were worse than predicting none. A melt compensates each charge and these cells don't, and the errors follow the defect's charge, by about 1 eV for each unit.", "definitions": "A level is the Fermi level at which two relaxed charges are equal in energy, whatever barrier lies between them. A vertical level keeps the atoms of its first charge, and has no attraction between electron and hole. Each method's edges are its own highest filled and lowest empty levels of the same cell with nothing added. They can be tail states, and they and the film's own traps can lie on the miscoordinated atoms that a fast quench leaves. U is the level at which a charge gains an electron less that at which it loses one. It is given only at sites where every carrier is on or beside the defect, and the spin on the Al changes in both steps with no bond between anions made or broken, so its mean needn't be the difference of the mean levels. A carrier counts as spread if under about half of it lies in a sphere of 15 atoms' volume. So small a cell can't hold a shallow, hydrogen-like state. A state with no unpaired electron is spin-restricted. Each method has its own state of each charge, which is the lowest that it found, except that one with a spread carrier has to be 0.7 eV lower to count, and one with a carrier trapped elsewhere 0.5 eV. Charges that weren't tried can be lower, as the film itself can trap further carriers. A bond is any contact within 0.45 Å of the covalent radii's sum that no third atom bridges at over 80°. Formation energies have the Fermi level at the method's own valence edge, and exchange atoms with fcc Al. They leave out what the glass itself gained, where undoing the defect shows a gain. If the Al held all the change, its formal valence would be the charge. An atom's spin or share is that in its Voronoi cell.", "charges_tried": ["+3", "+2", "+1"], "site": "5 of 6", "place_angstrom": [1.6, 5.36, 3.82], "the_host_cells_atoms_by_number_of_bonds_in_r2scan": {"O": {"2": 16, "3": 49, "4": 7}, "Ti": {"5": 12, "6": 21, "7": 3}}, "structure_before_relaxing_made_from_the_r2scan_host": {"lattice_angstrom": [[10.598, 0.088, -0.123], [0.089, 10.547, -0.091], [-0.128, -0.089, 11.126]], "positions_angstrom": {"O1": [3.13, 9.48, 5.54], "O2": [3.75, 8.34, 9.42], "O3": [0.63, 1.91, 8.08], "O4": [7.34, 2.26, 3.4], "O5": [7.53, 2.37, 9.15], "O6": [6.27, 10.16, 5.37], "O7": [8.81, 9.53, 0.02], "O8": [8.12, 7.13, 4.63], "O9": [8.92, 0.26, 5.01], "O10": [9.63, 1.46, 10.42], "O11": [5.44, 4.07, 9.72], "O12": [1.95, 5.38, 2.14], "O13": [6.67, 7.08, 6.96], "O14": [5.39, 8.2, 3.67], "O15": [3.64, 4.04, 0.66], "O16": [0.79, 0.66, 3.8], "O17": [9.02, 5.43, 6.49], "O18": [6.1, 1.52, 6.97], "O19": [10.34, 7.64, 5.94], "O20": [7.91, 5.31, 10.35], "O21": [2.17, 3.1, 3.22], "O22": [5.11, 6.12, 11.08], "O23": [2.23, 6.89, 5.01], "O24": [5.13, 3.42, 3.04], "O25": [3.52, 4.98, 4.67], "O26": [7.21, 5.79, 2.03], "O27": [8.35, 9.03, 6.47], "O28": [0.64, 10.0, 6.58], "O29": [6.01, 10.56, 2.42], "O30": [3.5, 0.93, 7.66], "O31": [9.66, 4.08, 8.82], "O32": [0.9, 4.98, 6.38], "O33": [2.56, 6.31, 10.87], "O34": [4.18, 6.16, 2.51], "O35": [1.37, 2.35, 0.89], "O36": [4.38, 1.67, 1.07], "O37": [5.25, 1.43, 9.38], "O38": [9.12, 7.21, 8.45], "O39": [0.69, 5.95, 9.11], "O40": [3.6, 5.98, 8.48], "O41": [7.16, 1.04, 0.64], "O42": [3.0, 0.09, 2.86], "O43": [9.89, 7.13, 0.0], "O44": [0.43, 8.78, 4.14], "O45": [6.05, 5.76, 4.3], "O46": [0.76, 10.27, 1.14], "O47": [2.78, 3.23, 9.5], "O48": [1.81, 7.35, 7.38], "O49": [5.58, 9.85, 10.35], "O50": [8.08, 4.43, 4.51], "O51": [7.53, 10.13, 8.44], "O52": [6.28, 7.63, 9.26], "O53": [3.29, 3.84, 7.0], "O54": [4.33, 6.8, 6.23], "O55": [10.52, 4.6, 0.42], "O56": [8.95, 1.49, 7.19], "O57": [2.75, 0.55, 10.2], "O58": [6.61, 8.27, 1.22], "O59": [4.0, 8.55, 0.94], "O60": [9.91, 2.73, 2.27], "O61": [2.97, 8.24, 3.13], "O62": [1.12, 8.0, 1.58], "O63": [0.93, 8.61, 9.83], "O64": [8.27, 8.79, 3.0], "O65": [1.73, 1.91, 5.9], "O66": [6.5, 4.29, 7.0], "O67": [9.08, 0.44, 2.24], "O68": [4.9, 9.3, 7.54], "O69": [9.97, 2.68, 5.0], "O70": [6.81, 3.5, 1.24], "O71": [4.1, 1.34, 4.84], "O72": [-0.13, 4.94, 3.57], "Ti73": [7.53, 0.26, 6.55], "Ti74": [-0.62, 4.42, 5.19], "Ti75": [2.81, 5.58, 6.51], "Ti76": [0.62, 4.04, 2.14], "Ti77": [2.39, 1.54, 4.17], "Ti78": [2.83, 2.16, 11.14], "Ti79": [10.36, 1.41, 0.96], "Ti80": [6.63, 4.93, 0.08], "Ti81": [4.56, 0.14, 6.1], "Ti82": [7.0, 7.32, 3.13], "Ti83": [5.91, 1.85, 1.92], "Ti84": [4.88, 7.5, 7.9], "Ti85": [9.0, 1.65, 3.63], "Ti86": [9.2, 8.66, 4.8], "Ti87": [9.77, 5.48, 10.18], "Ti88": [9.52, 2.36, 8.8], "Ti89": [4.16, 10.36, 9.14], "Ti90": [2.43, 2.4, 7.66], "Ti91": [1.58, 8.54, 5.8], "Ti92": [3.72, 4.79, 10.17], "Ti93": [6.8, 0.66, 9.95], "Ti94": [6.84, 4.29, 3.14], "Ti95": [7.78, 9.87, 1.47], "Ti96": [1.46, 9.57, 2.8], "Ti97": [2.67, 6.98, 1.54], "Ti98": [10.57, 8.75, 0.02], "Ti99": [10.46, 6.39, 7.28], "Ti100": [7.19, 5.58, 5.88], "Ti101": [4.5, 9.42, 2.48], "Ti102": [0.01, 1.09, 6.36], "Ti103": [2.07, 7.3, 9.3], "Ti104": [7.72, 8.19, 8.07], "Ti105": [3.97, 6.92, 4.31], "Ti106": [6.11, 2.94, 8.19], "Ti107": [3.55, 4.41, 2.94], "Ti108": [5.35, 7.99, 10.91], "Al109": [1.6, 5.36, 3.82]}}, "gap_in_hse06_ev": 4.22, "gap_in_r2scan_ev": 2.98, "levels": [{"charges": "+3/+2", "above_valence_edge_in_hse06_ev": 3.34, "below_conduction_edge_in_hse06_ev": 0.88, "above_valence_edge_in_r2scan_ev": 2.64, "notes_on_hse06": ["Here a carrier lies mainly on the film's atoms beyond the defect's first neighbours at charge +2, in a trap that the film has anyway or that the defect made."]}, {"charges": "+2/+1", "above_valence_edge_in_hse06_ev": 3.57, "below_conduction_edge_in_hse06_ev": 0.65, "above_valence_edge_in_r2scan_ev": 2.81, "notes_on_hse06": ["Here a carrier lies mainly on the film's atoms beyond the defect's first neighbours at charge +2 and +1, in a trap that the film has anyway or that the defect made."]}], "states_in_hse06": [{"charge": "+3", "unpaired_electrons": 0, "lowest_of_the_charges_tried_at_fermi_levels": "below 3.34 eV", "formation_energy_in_r2scan_ev": -10.14, "correction_included_in_hse06_ev": 0.7, "bonds_of_the_added_Al": "O at 1.77, O at 1.78, O at 1.86, O at 1.88, O at 1.95 Å", "unpaired_electrons_tried_in_either_method": [0], "starts": {"HSE06": 1, "r²SCAN": 6}, "largest_force_ev_per_angstrom": 0.019, "relaxed_positions_of_atoms_that_moved_over_0.15_angstrom": {"O12": [1.86, 5.49, 2.4], "O15": [3.54, 4.1, 0.75], "O25": [3.28, 5.02, 4.57], "O32": [0.93, 5.08, 6.07], "O72": [-0.03, 4.86, 3.69], "Ti74": [-0.82, 4.31, 5.24], "Ti76": [0.65, 3.91, 1.99], "Ti107": [3.63, 4.33, 2.66], "Al109": [1.52, 5.52, 4.26]}}, {"charge": "+2", "unpaired_electrons": 1, "carriers": "some trapped elsewhere in the film", "lowest_of_the_charges_tried_at_fermi_levels": "above 3.34 eV and below 3.57 eV", "formation_energy_in_r2scan_ev": -7.5, "correction_included_in_hse06_ev": 0.44, "bonds_of_the_added_Al": "O at 1.76, O at 1.78, O at 1.85, O at 1.89, O at 1.96 Å", "atoms_with_most_spin": [{"atom": "Ti75", "spin": 0.82, "from_the_added_atom_angstrom": 2.7, "bonds": "O at 1.92, O at 1.99, O at 2.13, O at 2.16, O at 2.21, O at 2.23, O at 2.27 Å"}], "unpaired_electrons_tried_in_either_method": [1], "starts": {"HSE06": 2, "r²SCAN": 10}, "largest_force_ev_per_angstrom": 0.036, "relaxed_positions_of_atoms_that_moved_over_0.15_angstrom": {"O12": [1.84, 5.49, 2.41], "O15": [3.51, 4.09, 0.77], "O25": [3.28, 5.01, 4.53], "O32": [0.88, 5.05, 6.06], "O72": [-0.04, 4.85, 3.68], "Ti74": [-0.83, 4.31, 5.25], "Ti76": [0.64, 3.91, 1.98], "Ti107": [3.62, 4.33, 2.66], "Al109": [1.51, 5.5, 4.26]}}, {"charge": "+1", "unpaired_electrons": 2, "carriers": "some trapped elsewhere in the film", "lowest_of_the_charges_tried_at_fermi_levels": "above 3.57 eV", "formation_energy_in_r2scan_ev": -4.68, "correction_included_in_hse06_ev": 0.25, "bonds_of_the_added_Al": "O at 1.77, O at 1.79, O at 1.86, O at 1.89, O at 1.95 Å", "atoms_with_most_spin": [{"atom": "Ti75", "spin": 0.82, "from_the_added_atom_angstrom": 2.7, "bonds": "O at 1.92, O at 1.99, O at 2.13, O at 2.15, O at 2.21, O at 2.23, O at 2.26 Å"}, {"atom": "Ti94", "spin": 0.76, "from_the_added_atom_angstrom": 5.5, "bonds": "O at 1.93, O at 1.97, O at 1.98, O at 2.08, O at 2.11, O at 2.17 Å"}], "other_minima": [{"uncorrected_energy_over_this_in_hse06_ev": 0.63, "unpaired_electrons": 0}], "unpaired_electrons_tried_in_either_method": [0, 2], "starts": {"HSE06": 2, "r²SCAN": 18}, "largest_force_ev_per_angstrom": 0.027, "relaxed_positions_of_atoms_that_moved_over_0.15_angstrom": {"O12": [1.83, 5.49, 2.41], "O15": [3.5, 4.08, 0.76], "O24": [5.05, 3.27, 3.04], "O25": [3.28, 5.0, 4.54], "O32": [0.88, 5.06, 6.07], "O72": [-0.05, 4.84, 3.69], "Ti74": [-0.86, 4.31, 5.25], "Ti76": [0.65, 3.9, 1.99], "Ti107": [3.64, 4.32, 2.68], "Al109": [1.51, 5.48, 4.27]}}]}